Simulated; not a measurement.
{"subject": "InGaZnO₄ with Si on 11.1% of the In sites (1.4×10²¹ cm⁻³)", "series": ["Dopants on 11.1% of the In sites of InGaZnO₄ (1.4×10²¹ cm⁻³)", "Si on In in InGaZnO₄"], "host": {"name": "InGaZnO₄", "space_group": "R3m", "conventional_vectors_ang": {"a": [-1.655, 2.867, 0.0], "b": [3.311, 0.0, 0.0], "c": [0.0, 0.0, -25.765]}, "about": "Its lattice was relaxed beforehand in our DFT code, with r²SCAN. It's a crystal with its Ga and Zn in separate layers. Real IGZO has those mixed, and in transistors is mostly amorphous.", "conduction_edge_at": "Γ", "valence_edge_at": "0.33 of the way from Γ to Z"}, "cell": {"about": "One neutral dopant in a periodic cell with the undoped lattice, so the dopants form an ordered array, all of them substitutional, with no pairs, clusters or compensating defects. It doesn't show whether so much can be dissolved, or how much of it would be active in a real sample. In particular, one neutral dopant can't form a negative DX centre by taking another's electron.", "formula": "Zn9In8Ga9O36Si", "nearest_dopants_apart_ang": 9.9, "vectors_ang": [[-4.966, 8.601, 0.0], [9.932, 0.0, 0.0], [4.966, -0.956, -8.588]]}, "structure": {"method": "r²SCAN in VASP 6.6.1 (our patched build), on a k-mesh of 3×3×3, through Γ, with our own optimiser. PBEsol first relaxed 6 starts with no symmetry in a cell of 63 atoms: the dopant on its site, with its neighbours moved out or in, with a bond broken in either of two ways, and shaken. r²SCAN then relaxed the lowest few there, each with the symmetry that it nearly had, and the best once more with no symmetry and a bond stretched. A form with less symmetry is taken only if it's lower by about 0.03 eV. In r²SCAN, a dopant whose valence differs from the replaced atom's began with a moment, and unless one is given lost it, or was lower without it. A hybrid's own relaxation, which wasn't run, might trap a carrier that this leaves free.", "site": "In site, beside 6 O", "point_group": "m", "dopant's_move_ang": 0.02, "bonds_ang": ["O 1.855", "O 1.855", "O 1.864", "O 1.866", "O 1.866", "O 1.891"], "the_replaced_atom's_bonds_ang": ["O 2.185", "O 2.185", "O 2.185", "O 2.191", "O 2.191", "O 2.191"], "atoms_near_the_dopant_ang": ["Si 0.000 0.000 0.000", "O 1.361 0.800 0.973", "O -1.362 0.800 0.973", "O 0.000 -1.572 1.001", "O 1.364 -0.791 -0.999", "O -1.364 -0.791 -0.999", "O 0.000 1.596 -1.015", "O 0.000 -0.005 -3.230", "In 1.632 -2.817 -0.002", "In -1.632 -2.817 -0.002", "In 3.262 0.006 -0.007", "In -3.262 0.006 -0.007", "In -1.627 2.837 -0.007", "In 1.627 2.837 -0.007", "Zn 1.605 0.937 2.965", "Zn -1.606 0.937 2.965", "Zn 0.000 -1.848 3.013", "Ga 0.000 1.880 -3.017", "Ga 1.631 -0.929 -3.024", "Ga -1.631 -0.929 -3.024", "O 0.000 0.032 3.676", "O 3.276 -1.888 1.038", "O -3.276 -1.888 1.038", "O 0.000 3.789 1.060", "O 0.000 -3.801 -1.016", "O 3.300 1.919 -1.009", "O -3.300 1.919 -1.009"], "notes": ["This cell's shape keeps only a mirror of the crystal's symmetry."]}, "lattice_strain": {"method": "r²SCAN in VASP 6.6.1 (our patched build): the doped cell's stress, less the undoped cell's and corrected for the plane waves' cutoff and the forces left on its atoms, over the host's stiffness. This is the strain that would free the cell, to first order, averaged over the dopant's orientations. It includes the free carriers' own effect. The bands below are at the undoped lattice, and the gap's further change is the undoped host's under this strain, in r²SCAN.", "known_error": "Against measured lattices, for 17 dopants in Si, Ge, diamond, GaAs, GaSb and two oxides, the median error in the strain over the dopants' density was 0.25 Å³, or 9%, with every sign right, which passed our check. In those oxides, Nb's in SrTiO₃ was 1% too large, and Sn's in In₂O₃ 37% too small. It has no layered host.", "mean_linear_strain_percent": -0.458, "by_axis_percent": {"across c": -0.677, "along c": -0.02}, "linear_strain_over_the_dopants'_density_ang3": -3.36, "gap's_further_change_eV": 0.042}, "bands": {"method": "Each method is a self-consistent run in VASP 6.6.1 (our patched build) on the structure above, with a Gaussian smearing of 0.08 eV and no spin–orbit coupling. Our own script unfolds its orbitals by projecting them on the host's Bloch states. A doped cell's band edge is where most of the weight of the host's edge state has gone, so the dopant's own states may lie in the gap beyond it. Where the dopant splits degenerate states, an edge or valley is the mean of those that fold onto one k-point of the cell. Changes are from the same cell with no dopant, and an edge's own shift is against the mean potential at the cores of the host's atoms beyond the dopant's neighbours. A share on an atom is that of the weight within all the atoms' spheres. Carriers count as free where over half of their orbital (or 35%, if that gives a whole number of them) lies on the host's few states nearest the edge, or nearly all on its nearest dozen, and the edge itself holds some. Two filled orbitals that share one such state evenly count as one. The plane waves reach 430 eV, with the PAW files Ga_d_GW, In_d_GW, O_GW, Si_GW and Zn_GW. The undoped host's Fermi surface for that many carriers comes from fine k-meshes of its primitive cell, in the same method, at 0 K, and gives the rigid bands' values. The unfolded band's shift and slope at one pair of k-points then give the values with the dopant, and those with the same carriers in a uniform background in its place. Those points lie away from the array's Bragg planes, on HSE06's surface for the nearest of 0.5, 1, 2 or 3 carriers in the cell. An ordered array also slows an orbital just by mixing in the host's states that it folds nearby, as a random alloy wouldn't. So the slope is divided by that which the same mixture of up to 14 of the nearest would have in the rigid bands. The Fermi level and the edges keep the array's repulsion between those states, except among nearly level ones, whose mean is taken. The optical mass is ne²/ε₀ωp², with ωp unscreened, so a measured plasma edge lies lower by about √ε∞. It has no enhancement by phonons. None of these functionals has the carriers' dynamical screening, which narrows a real doped crystal's gap, and only the hybrid has part of their exchange. The absorption edge is the lowest vertical transition that the carriers don't block, whether or not it's allowed, with no excitons or band tails. The band that holds no carriers is taken to shift as its edge does. The array folds host states near the conduction edge onto each other, and the dopant's self-consistent potential mixes them. The scattering potential is the root-mean-square matrix element between those that first become nearly level, about 1.51 eV from the edge and 0.73 Å⁻¹ apart, times the cell's volume. Where a second band is nearly level at the same wavevector, the mean includes the element with it too, which may be zero by symmetry. In the Born approximation the rate of scattering between them goes as its square. It isn't a mobility, and says nothing of scattering between other states. It's left out where the dopant mixes them strongly with further levels.", "known_error": "The masses missed our check against measured plasma energies: for 10 pairs of host and dopant, HSE06's median error was 32%, and the meta-GGAs' 19 to 34%. In HSE06, Mo in In₂O₃ got no mass, and counts as a miss. P in Ge was within 1%, Sn in In₂O₃ about 10% too light, C in GaAs 45% too heavy, and Nb in SrTiO₃ 65% too light. Two labs' masses for Al in ZnO themselves differ by a factor of 1.8. The rise of the absorption edge, or of the Fermi level over the valence edge, missed our check: for 10 donors in oxides and GaN, HSE06's was always above the measured one, by a median of 0.24 eV, or 82%, and the meta-GGAs' by 0.23 to 0.29 eV. It had the right order in 39 of the 41 pairs of one lab's samples that differ by over 0.05 eV. The gap's narrowing by carriers missed our check: for Si in β-Ga₂O₃ and Zn in GaAs, HSE06 gave only about 12% of that inferred from measurements, and the meta-GGAs about 5%. In our tests on F in ZnO and Al in Si, a cutoff of 620 eV with finer grids moved the meta-GGAs' change of gap, Fermi level and mass by at most 1%. For Al in 54 atoms of Si, a finer k-mesh moved HSE06's by 3%, 1% and under 1%. The array's shape matters. For 147 dopants in two shapes of cell, scaled to one concentration, r²SCAN's change of gap differed by a median of 0.012 eV (28% of it), and for one in ten by over 0.04 eV, or more than its own size. Between two shapes of cell, for 120 donors and acceptors in r²SCAN, the dopant's effect on the Fermi level differed by a median of 0.006 eV (2% of its depth), and for one in ten by over 0.04 eV (9%). Its effect on the mass differed by under 4% of the mass for nine in ten.", "HSE06, a screened hybrid": {"k_mesh": "2×2×2, shifted off Γ", "spin": "It was run without spin.", "outcome": "Each dopant gives 1 free electron to the host's conduction band, or 1.4×10²¹ cm⁻³.", "undoped_gap_eV": 2.995, "gap_change_eV": -0.277, "conduction_edge": {"shift_eV": -0.246, "weight_kept_percent": 97, "on_the_dopant_percent": 1.7}, "valence_edge": {"shift_eV": 0.03, "weight_kept_percent": 95, "on_the_dopant_percent": 0.0}, "free_electrons": {"with_the_dopant": {"fermi_level_above_the_conduction_edge_eV": 1.358, "fermi_level_above_the_valence_edge_eV": 4.076, "absorption_edge's_rise_eV": 1.09, "optical_mass_in_electron_masses": 0.45, "unscreened_plasma_energy_eV": 2.04}, "undoped_in_a_uniform_background": {"gap_change_eV": -0.13, "fermi_level_above_the_conduction_edge_eV": 1.374, "absorption_edge's_rise_eV": 1.253, "optical_mass_in_electron_masses": 0.441, "unscreened_plasma_energy_eV": 2.06}, "undoped_with_rigid_bands": {"fermi_level_above_the_conduction_edge_eV": 1.329, "absorption_edge's_rise_eV": 1.338, "optical_mass_in_electron_masses": 0.453, "optical_mass_by_axis": {"across c": 0.424, "along c": 0.526}, "unscreened_plasma_energy_eV": 2.04, "states_at_the_fermi_level_per_eV_cm3": 2e+21}}, "band_at_the_fermi_surface": {"slope_over_the_undoped_band's": 1.01, "with_only_the_seven_nearest_put_down_to_the_array": 1.01, "with_the_array's_own_slowing": 1.0, "weight_kept_percent": 95, "on_the_dopant_percent": 1.1, "mostly_in_its_shell": "s", "on_the_replaced_atom_when_undoped_percent": 2.9}, "scattering_potential_for_electrons_eV_ang3": 52.0}, "r²SCAN, a meta-GGA": {"k_mesh": "5×5×5, through Γ", "spin": "It was run without spin.", "outcome": "Each dopant gives 1 free electron to the host's conduction band, or 1.4×10²¹ cm⁻³.", "undoped_gap_eV": 1.749, "gap_change_eV": -0.136, "conduction_edge": {"shift_eV": -0.116, "weight_kept_percent": 98, "on_the_dopant_percent": 1.6}, "valence_edge": {"shift_eV": 0.02, "weight_kept_percent": 96, "on_the_dopant_percent": 0.0}, "free_electrons": {"with_the_dopant": {"fermi_level_above_the_conduction_edge_eV": 1.33, "fermi_level_above_the_valence_edge_eV": 2.942, "absorption_edge's_rise_eV": 1.202, "optical_mass_in_electron_masses": 0.474, "unscreened_plasma_energy_eV": 1.99}, "undoped_in_a_uniform_background": {"gap_change_eV": -0.002, "fermi_level_above_the_conduction_edge_eV": 1.344, "absorption_edge's_rise_eV": 1.351, "optical_mass_in_electron_masses": 0.463, "unscreened_plasma_energy_eV": 2.01}, "undoped_with_rigid_bands": {"fermi_level_above_the_conduction_edge_eV": 1.338, "absorption_edge's_rise_eV": 1.346, "optical_mass_in_electron_masses": 0.464, "optical_mass_by_axis": {"across c": 0.444, "along c": 0.512}, "unscreened_plasma_energy_eV": 2.01, "states_at_the_fermi_level_per_eV_cm3": 2.1e+21}}, "band_at_the_fermi_surface": {"slope_over_the_undoped_band's": 0.98, "with_only_the_seven_nearest_put_down_to_the_array": 0.98, "with_the_array's_own_slowing": 0.97, "weight_kept_percent": 95, "on_the_dopant_percent": 1.0, "mostly_in_its_shell": "s", "on_the_replaced_atom_when_undoped_percent": 3.0}, "scattering_potential_for_electrons_eV_ang3": 44.0}, "TASK, a meta-GGA made for band gaps": {"k_mesh": "5×5×5, through Γ", "spin": "It was run without spin.", "outcome": "Each dopant gives 1 free electron to the host's conduction band, or 1.4×10²¹ cm⁻³.", "undoped_gap_eV": 2.672, "gap_change_eV": -0.172, "conduction_edge": {"shift_eV": -0.155, "weight_kept_percent": 98, "on_the_dopant_percent": 1.5}, "valence_edge": {"shift_eV": 0.018, "weight_kept_percent": 96, "on_the_dopant_percent": 0.0}, "free_electrons": {"with_the_dopant": {"fermi_level_above_the_conduction_edge_eV": 1.242, "fermi_level_above_the_valence_edge_eV": 3.741, "absorption_edge's_rise_eV": 1.081, "optical_mass_in_electron_masses": 0.482, "unscreened_plasma_energy_eV": 1.97}, "undoped_in_a_uniform_background": {"gap_change_eV": -0.034, "fermi_level_above_the_conduction_edge_eV": 1.262, "absorption_edge's_rise_eV": 1.239, "optical_mass_in_electron_masses": 0.47, "unscreened_plasma_energy_eV": 2.0}, "undoped_with_rigid_bands": {"fermi_level_above_the_conduction_edge_eV": 1.249, "absorption_edge's_rise_eV": 1.26, "optical_mass_in_electron_masses": 0.474, "optical_mass_by_axis": {"across c": 0.443, "along c": 0.549}, "unscreened_plasma_energy_eV": 1.99, "states_at_the_fermi_level_per_eV_cm3": 2.1e+21}}, "band_at_the_fermi_surface": {"slope_over_the_undoped_band's": 0.98, "with_only_the_seven_nearest_put_down_to_the_array": 0.98, "with_the_array's_own_slowing": 0.98, "weight_kept_percent": 95, "on_the_dopant_percent": 1.0, "mostly_in_its_shell": "s", "on_the_replaced_atom_when_undoped_percent": 2.8}, "scattering_potential_for_electrons_eV_ang3": 50.0}, "LAK, a meta-GGA made for gaps and bonding": {"k_mesh": "5×5×5, through Γ", "spin": "It was run without spin.", "outcome": "Each dopant gives 1 free electron to the host's conduction band, or 1.4×10²¹ cm⁻³.", "undoped_gap_eV": 1.981, "gap_change_eV": -0.134, "conduction_edge": {"shift_eV": -0.114, "weight_kept_percent": 98, "on_the_dopant_percent": 1.7}, "valence_edge": {"shift_eV": 0.02, "weight_kept_percent": 96, "on_the_dopant_percent": 0.0}, "free_electrons": {"with_the_dopant": {"fermi_level_above_the_conduction_edge_eV": 1.3, "fermi_level_above_the_valence_edge_eV": 3.147, "absorption_edge's_rise_eV": 1.174, "optical_mass_in_electron_masses": 0.473, "unscreened_plasma_energy_eV": 1.99}, "undoped_in_a_uniform_background": {"gap_change_eV": 0.017, "fermi_level_above_the_conduction_edge_eV": 1.312, "absorption_edge's_rise_eV": 1.337, "optical_mass_in_electron_masses": 0.463, "unscreened_plasma_energy_eV": 2.02}, "undoped_with_rigid_bands": {"fermi_level_above_the_conduction_edge_eV": 1.309, "absorption_edge's_rise_eV": 1.317, "optical_mass_in_electron_masses": 0.464, "optical_mass_by_axis": {"across c": 0.443, "along c": 0.511}, "unscreened_plasma_energy_eV": 2.01, "states_at_the_fermi_level_per_eV_cm3": 2.1e+21}}, "band_at_the_fermi_surface": {"slope_over_the_undoped_band's": 0.98, "with_only_the_seven_nearest_put_down_to_the_array": 0.98, "with_the_array's_own_slowing": 0.97, "weight_kept_percent": 95, "on_the_dopant_percent": 1.1, "mostly_in_its_shell": "s", "on_the_replaced_atom_when_undoped_percent": 2.9}, "scattering_potential_for_electrons_eV_ang3": 45.0}, "agreement": "The methods agree on the number of free carriers. At the undoped lattice the gap narrows in HSE06, r²SCAN, TASK and LAK. Against the rigid bands', the optical mass changes by no more than 8% in HSE06, r²SCAN, TASK and LAK."}, "run_times": ["PBEsol relaxation of a doped cell in VASP, 6 runs (63 atoms): 283 to 642 s each on 8 vCPUs (AMD EPYC, Intel Xeon).", "r²SCAN relaxation of a doped cell in VASP, 5 runs (63 atoms): 1,121 to 3,777 s each on 32 vCPUs (AMD EPYC).", "r²SCAN bands of the doped cell in VASP (63 atoms): 2,248 s on 32 vCPUs (AMD EPYC).", "r²SCAN stress of the doped cell in VASP (63 atoms): 4,111 s on 32 vCPUs (AMD EPYC).", "r²SCAN stress of the undoped cell in VASP (63 atoms): 3,792 s on 32 vCPUs (AMD EPYC).", "r²SCAN bands of the undoped cell in VASP (63 atoms): 2,263 s on 32 vCPUs (AMD EPYC).", "r²SCAN bands of the undoped cell with carriers in a uniform background in VASP (63 atoms): 2,370 s on 32 vCPUs (AMD EPYC).", "TASK bands of the doped cell in VASP (63 atoms): 4,777 s on 32 vCPUs (Intel Xeon).", "TASK bands of the undoped cell in VASP (63 atoms): 4,301 s on 32 vCPUs (AMD EPYC).", "TASK bands of the undoped cell with carriers in a uniform background in VASP (63 atoms): 6,111 s on 32 vCPUs (AMD EPYC).", "LAK bands of the doped cell in VASP (63 atoms): 2,655 s on 32 vCPUs (AMD EPYC).", "LAK bands of the undoped cell in VASP (63 atoms): 1,437 s on 32 vCPUs (Intel Xeon).", "LAK bands of the undoped cell with carriers in a uniform background in VASP (63 atoms): 2,678 s on 32 vCPUs (AMD EPYC).", "HSE06 bands of the doped cell in VASP (63 atoms): 8,454 s on 32 vCPUs (AMD EPYC).", "HSE06 bands of the undoped cell in VASP (63 atoms): 5,249 s on 32 vCPUs (AMD EPYC).", "HSE06 bands of the undoped cell with carriers in a uniform background in VASP (63 atoms): 11,354 s on 32 vCPUs (Intel Xeon)."]}